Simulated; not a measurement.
{"formula": "La5Ru2Ag2", "space_group": "Cmce", "property": "electric field gradients and quadrupole couplings", "method": {"name": "r²SCAN", "program": "dft", "known_error": "In our tests on 74 crystals, 83 quadrupole couplings of various elements lay typically 10% from the measured ones, and within 25% four times in five, though small ones can be far off."}, "notes": ["The gradients are for atoms at rest. Vzz is the tensor's principal value of largest size. A coupling is the size of eQVzz/h, for the isotope's tabulated quadrupole moment Q (Stone, IAEA, INDC(NDS)-0833, 2021). A site's number counts its element's sites in the structure's order."], "caution": "Some of these results are doubtful; see the notes after them.", "values": {"sites": {"La1": {"Vzz_1e21_V_per_m2": -0.94, "asymmetry": 0.48, "Vzz_axis": "towards a neighbouring Ru", "isotope": "139La", "quadrupole_coupling_size_MHz": 4.66, "highest_NQR_line_MHz": 0.975}, "La2": {"Vzz_1e21_V_per_m2": -5.77, "asymmetry": 0.94, "Vzz_axis": "at 89° to its shortest bond (to Ru)", "isotope": "139La", "quadrupole_coupling_size_MHz": 28.7, "highest_NQR_line_MHz": 5.58}, "Ru": {"Vzz_1e21_V_per_m2": 3.05, "asymmetry": 0.95, "isotope": "101Ru", "quadrupole_coupling_size_MHz": 33.9, "highest_NQR_line_MHz": 9.04}, "Ag": {"Vzz_1e21_V_per_m2": 2.67, "asymmetry": 0.77}}}, "structure": {"cell": {"a": 15.691, "b": 7.958, "c": 7.898}, "sites": [["La", "4a", 0, 0, 0], ["La", "16g", 0.1213, 0.1733, 0.3288], ["Ru", "8f", 0, 0.1438, 0.644], ["Ag", "8d", 0.2152, 0, 0]], "relaxed_in": "r²SCAN", "starting_structure": "a calculated one from the Alexandria database"}, "ground_state": {"method": "r²SCAN", "program": "dft", "energy_above_hull_meV_per_atom": 47, "magnetic_order": "none"}, "notes_on_the_results": {"notes": ["At La1, a coarser mesh of k-points changes the gradient by 7%.", "At Ru and Ag, a coarser mesh of k-points may change the gradient by up to a quarter, or by 0.04 × 10²¹ V/m² where it is small.", "Where the asymmetry is near 1, Vzz's sign and axis say little."]}, "run_times": {"this_property": ["r²SCAN single point with electric field gradients, 2 runs (18 atoms): 26 s (200 k-points) and 33 s (384 k-points) on 16 vCPUs (Intel Xeon)."]}}